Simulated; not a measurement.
{"formula": "CaZn4", "space_group": "Cmcm", "property": "plasma frequency and Fermi velocity", "method": {"name": "r²SCAN", "program": "The DFT code and BoltzTraP2 26.3.1", "known_error": "In our tests on 28 metals, its plasma frequencies missed the measured ones by 13% in the median and were mostly too high, most of all in the magnets Fe and FeSn, at 1.7 and 2.6 times the measured."}, "notes": ["BoltzTraP2 interpolated the bands from 1269 irreducible k-points. The sums over the Fermi surface are at 300 K, without spin–orbit coupling. The plasma frequency is Drude's, unscreened. All electrons are taken to have one mean free path λ, which isn't calculated. Correlations that make electrons heavier are left out."], "structure": {"cell": {"a": 6.232, "b": 10.108, "c": 5.891}, "sites": [["Ca", "4c", 0, 0.235, 0.25], ["Zn", "4c", 0, 0.6559, 0.25], ["Zn", "4c", 0, 0.8997, 0.25], ["Zn", "8e", 0.2879, 0, 0]], "relaxed_in": "r²SCAN", "starting_structure": "a calculated one from the Open Quantum Materials Database"}, "values": {"plasma_frequency_eV": 5.54, "rms_fermi_velocity_1e5_m_per_s": 6.73, "resistivity_times_mean_free_path_1e-16_ohm_m2": 11.9, "lowest_plasma_frequency_eV": 5.26, "highest_plasma_frequency_eV": 5.77, "resistivity_times_mean_free_path_along_best_axis_1e-16_ohm_m2": 10.9, "resistivity_times_mean_free_path_along_worst_axis_1e-16_ohm_m2": 13.5}, "ground_state": {"method": "r²SCAN", "program": "dft", "energy_above_hull_meV_per_atom": 25, "magnetic_order": "none"}, "notes_on_the_results": {"notes": ["The plasma frequency is 5.77 eV along c, 5.59 along a and 5.26 along b, with a root mean square of 5.54. On their own k-mesh, these sums have 0.48 states per eV and atom at the Fermi level.", "The resistivity times λ is 10.9 × 10⁻¹⁶ Ω m² along c, 11.6 along a and 13.5 along b, with a harmonic mean of 11.9."]}, "run_times": {"this_property": ["r²SCAN single point with band energies, 7 runs (10 atoms, 240 k-points): from 6 s (bands at 80 k-points) to 27 s (bands at 1,269 k-points) on 16 vCPUs, summing to 1.9 min.", "BoltzTraP2, band interpolation and Boltzmann transport, 4 runs (10 atoms): from 12 s (7 bands, 195 irreducible k-points) to 22 s (7 bands, 1,269 irreducible k-points) on 4 vCPUs (AMD EPYC), summing to 60 s.", "Together these used 34 vCPU-minutes."]}}